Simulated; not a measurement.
{"formula": "Cs3ScAs2", "space_group": "Ibam", "property": "refractive index and optical absorption", "method": {"name": "r²SCAN+rVV10 by independent particles, moved to HSE06's gap, without excitons, local fields, phonons or spin–orbit coupling", "program": "dft", "known_error": "In our tests on 54 crystals with direct gaps over 1.2 eV, it missed the refractive index measured below the gap by 3% on average, while Abbe numbers were about a quarter too high, and absorption near the edge was often only half the measured."}, "notes": ["The onsets share the error of HSE06's gap. In our tests on 150 semiconductors to which it gave 1 to 4 eV, HSE06 missed the measured gap by 0.3 eV on average, and was up to about 1 eV too narrow in ionic ones."], "caution": "Some of these results are doubtful; see the notes after them.", "values": {"refractive_index_at_long_wavelengths": 2.46, "electronic_permittivity": 6.03, "refractive_index_at_589_nm": 3.04, "refractive_index_at_589_nm_by_polarisation": {"along a": 3.23, "along b": 2.94, "along c": 2.95}, "birefringence_at_long_wavelengths": 0.141, "birefringence_at_589_nm": 0.292, "abbe_number": null, "onset_of_direct_absorption_at_1_per_μm_eV": 1.7, "onset_above_band_gap_eV": 0.43, "onset_of_direct_absorption_at_10_per_μm_eV": 2.32, "direct_absorption_at_589_nm_per_μm": 3.0, "efficiency_of_an_ideal_solar_cell_0.5_μm_thick_by_direct_absorption_percent": 19.2}, "structure": {"cell": {"a": 8.489, "b": 15.718, "c": 7.117}, "sites": [["Cs", "4a", 0, 0, 0.25], ["Cs", "8j", 0.228, 0.3173, 0], ["Sc", "4b", 0.5, 0, 0.25], ["As", "8j", 0.172, 0.5887, 0]], "relaxed_in": "r²SCAN+rVV10", "starting_structure": "a guess, made by putting other elements into a known structure and scaling its cell"}, "ground_state": {"method": "r²SCAN+rVV10", "program": "dft", "energy_above_hull_meV_per_atom": 0, "magnetic_order": "none"}, "notes_on_the_results": {"notes": ["Every transition is moved up by 0.35 eV, which makes the least direct gap 1.27 eV, as in HSE06. That is also its band gap.", "The transition across r²SCAN+rVV10's least direct gap, at Γ, is forbidden or nearly so: its Kane energy 2|p|²/m is under 0.01 eV. The first transition at that point whose mean Kane energy is 1 eV or more lies 0.37 eV higher.", "Direct absorption that is under 1 per μm, but can still matter in a thick piece, begins at the least direct gap of 1.27 eV.", "Some polarisation reaches 1 per μm at 1.65 eV, and at 2.12 eV all of them do, a spread of 0.47 eV. By axis, it is first reached at 2.12 eV along a, 2.03 eV along b and 1.65 eV along c.", "Up to 8 eV, the mean ε₂, smoothed by 0.1 eV, has peaks of 6.6 at 2.7 eV, 7.6 at 3.8 eV and 2.5 at 7.1 eV.", "Light of 589 nm lies above the direct gap, so the index there is the real part of a complex one, which we haven't tested and which can change fast with the wavelength. The mean index rises by 0.3093 from 656 to 486 nm, for an Abbe number of 6.6, which doesn't count, since the crystal absorbs at or near those wavelengths.", "Sunlight (AM1.5G) offers 36.6 mA/cm² above the band gap of 1.27 eV, of which a film 500 nm thick on a mirror, with no reflection at its front, absorbs 21.7. With only the radiative loss of a perfect absorber with that gap, a film's efficiency would be 19.2%.", "The remaining notes are on the crystal's structure and ground state.", "At its size, the gap in r²SCAN+rVV10 is typically 20 to 40% too narrow, by our tests, and can be under half the real one."]}, "run_times": {"this_property": ["HSE06 single point (12 atoms, 32 k-points): 18 s on 16 vCPUs (AMD EPYC).", "r²SCAN+rVV10 single point with independent-particle optics (12 atoms, 75 k-points, 158 bands, k·p interpolation between the k-points): 2.3 min on 4 vCPUs (Intel Xeon).", "r²SCAN+rVV10 single point with independent-particle optics (12 atoms, 75 k-points, 1 k-point for the optics, 32 empty bands): 52 s on 4 vCPUs (Intel Xeon).", "Together these used 17 vCPU-minutes."]}}